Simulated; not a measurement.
{"formula": "CaIrGa4", "space_group": "Cmcm", "property": "plasma frequency and Fermi velocity", "method": {"name": "r²SCAN", "program": "The DFT code and BoltzTraP2 26.3.1", "known_error": "In our tests on 28 metals, its plasma frequencies missed the measured ones by 13% in the median and were mostly too high, most of all in the magnets Fe and FeSn, at 1.7 and 2.6 times the measured."}, "notes": ["BoltzTraP2 interpolated the bands from 436 irreducible k-points. The sums over the Fermi surface are at 300 K, without spin–orbit coupling. The plasma frequency is Drude's, unscreened. All electrons are taken to have one mean free path λ, which isn't calculated. Correlations that make electrons heavier are left out."], "structure": {"cell": {"a": 4.198, "b": 15.645, "c": 6.679}, "sites": [["Ca", "4c", 0, 0.3746, 0.25], ["Ir", "4c", 0, 0.7212, 0.25], ["Ga", "4a", 0, 0, 0], ["Ga", "4c", 0, 0.5638, 0.25], ["Ga", "8f", 0, 0.1815, 0.0493]], "relaxed_in": "r²SCAN", "starting_structure": "a calculated one from the Alexandria database"}, "values": {"plasma_frequency_eV": 4.77, "rms_fermi_velocity_1e5_m_per_s": 6.72, "resistivity_times_mean_free_path_1e-16_ohm_m2": 15.3, "lowest_plasma_frequency_eV": 4.0, "highest_plasma_frequency_eV": 5.89, "resistivity_times_mean_free_path_along_best_axis_1e-16_ohm_m2": 10.1, "resistivity_times_mean_free_path_along_worst_axis_1e-16_ohm_m2": 21.2}, "ground_state": {"method": "r²SCAN", "program": "dft", "energy_above_hull_meV_per_atom": 76, "magnetic_order": "none"}, "notes_on_the_results": {"notes": ["The plasma frequency is 5.89 eV along a, 4.19 along c and 4.00 along b, with a root mean square of 4.77. On their own k-mesh, these sums have 0.35 states per eV and atom at the Fermi level.", "The resistivity times λ is 10.1 × 10⁻¹⁶ Ω m² along a, 20.1 along c and 21.2 along b, with a harmonic mean of 15.3.", "The remaining notes are on the crystal's structure and ground state.", "Another structure of this formula, one built by analogy with a form of CaIrIn₄, in space group Pmma, lies 34 meV per atom below the crystal."]}, "run_times": {"this_property": ["r²SCAN single point with band energies, 5 runs (12 atoms, 240 k-points): from 13 s (bands at 80 k-points) to 47 s (bands at 320 k-points) on 16 vCPUs (Intel Xeon), summing to 2.4 min.", "BoltzTraP2, band interpolation and Boltzmann transport, 3 runs (12 atoms, 8 bands): from 8 s (80 irreducible k-points) to 12 s (436 irreducible k-points) on 4 vCPUs (AMD EPYC), summing to 31 s.", "Together these used 40 vCPU-minutes."]}}